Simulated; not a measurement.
{"material": "amorphous Zn₇₃Mg₂₀In₇ oxide", "family": "amorphous oxide semiconductors", "design": {"base": "Zn", "second": "In", "second_percent": 7, "third": "Mg", "third_percent": 20, "fourth": null, "fourth_percent": 0}, "nominal_atomic_percent": {"In": 3.44, "Mg": 9.83, "O": 50.86, "Zn": 35.87}, "method": "One cell of this glass, which learned potentials quenched from the melt and DFT then relaxed. One cell's values scatter about the glass's. Springs kept the hot anions from pairing. So fast a quench leaves more disorder than a real glass has, and the composition may really crystallise or unmix. VASP then calculated the cells in r²SCAN+rVV10 at one k-point, without spin. A cell counts as relaxed if no force is over 0.15 eV/Å. A learned potential proposes how the ions follow a strain or a field, and directions in which it slides are pinned. That can leave one cell's modulus a fifth too high. The moduli are Voigt's averages, an upper bound. Neighbours are counted within 1.32 times the cation's usual distance to its three nearest anions, and their means are over the cations. The mean bond length averages each kind of bond's median. The formation energy is from the elements' crystals and molecules, whose runs had their own cutoff and k-meshes, with no correction. The electrons' responses are plain r²SCAN's. ε∞ is from our DFT code, by perturbation theory on a 3×3×3 mesh, with the cells as VASP had relaxed them. The ions' part of κ is VASP's, with Born charges from a finite field at one k-point. The spectrum is VASP's, of independent electrons on a 3×3×3 mesh, with the empty bands raised by HSE06's shift. Tauc's line is fitted where α is 30,000 to 200,000 per cm, and no gap is given where it ends well below the cells' lowest transitions. The index is at 633 nm, from our DFT code's ε∞, with that spectrum's dispersion.", "check_against_measurements": {"summary": "Against measurements on dense films and bulk glasses of oxides and oxynitrides, this method's mean error, and its root-mean-square error in a change, were: density 1% low and 5% (45 cases); Young's modulus 18% low and 21% (29 cases); index 1% high and 3% (34 cases); dielectric constant κ 3% low and 37% (76 cases); Tauc gap 13% low and 23% (31 cases, and 1 with no value). Over amorphous materials of all sorts, they were 1% high and 2% for 50 bond lengths, and 1% high and 13% for 53 coordination numbers. No formation energy or thermal conductivity was compared. Those cases had ε∞ from VASP's finite field at one k-point, so the index and κ with our DFT code's ε∞ haven't been compared with measurements.", "properties": {"density": {"bar": "met", "least_change_taken_as_resolved": "12%"}, "Young's modulus": {"bar": "missed, with an error in a change of 21% (23% among films), against a bar of 11% and 64% for predicting no change", "least_change_taken_as_resolved": "26%"}, "refractive index": {"bar": "missed, with an error in a change of 4.1% among films, against a bar of 3.5% and 19% for predicting no change", "least_change_taken_as_resolved": "7%"}, "dielectric constant κ": {"bar": "missed, with an error in a change of 37% (45% among films), against a bar of 15% and 90% for predicting no change", "least_change_taken_as_resolved": "57%"}, "mean bond length": {"bar": "missed, with an error in a change of 2.7% among films, against a bar of 2% and 22% for predicting no change", "least_change_taken_as_resolved": "4%"}, "mean coordination number": {"bar": "missed, with an error in a change of 13% (15% among films), against a bar of 10% and 69% for predicting no change", "least_change_taken_as_resolved": "17%"}}}, "atoms_in_the_cell": {"In": 2, "Mg": 11, "O": 50, "Zn": 36}, "density_g_per_cm3": 5.025, "youngs_modulus_gpa": 92.123, "mean_coordination": 4.122, "mean_bond_length_angstrom": 1.987, "formation_energy_ev_per_atom": -1.832, "static_dielectric_constant": 11.56, "refractive_index": 2.049, "bulk_modulus_gpa": 104.53, "shear_modulus_gpa": 34.041, "electronic_dielectric_constant": 3.951, "hse06_gap_between_levels_at_gamma_ev": 2.456, "failures": [], "structure_from_the_learned_potential": {"cubic_cell_side_angstrom": 10.656, "positions_angstrom": {"In": [[4.404, 4.252, 6.449], [7.839, 8.082, 10.398]], "Mg": [[0.032, 4.381, 7.056], [2.198, 7.046, 7.284], [5.194, 9.68, 10.051], [10.303, 8.657, 2.347], [3.672, 1.521, 3.468], [2.563, 4.694, 9.394], [6.352, 8.17, 7.719], [0.687, 2.543, 9.331], [2.644, 1.92, 6.801], [8.765, 0.623, 3.154], [4.116, 3.942, 1.298]], "O": [[2.39, 10.619, 6.748], [3.513, 3.263, 10.247], [10.218, 10.571, 2.038], [3.41, 9.699, 0.478], [6.523, 6.492, 9.199], [6.014, 7.463, 3.795], [9.318, 6.915, 9.319], [3.195, 2.805, 5.105], [4.977, 2.866, 2.709], [3.443, 5.552, 7.784], [9.526, 3.877, 5.573], [9.64, 2.048, 10.249], [10.031, 0.954, 4.666], [9.911, 9.42, 7.182], [4.49, 8.492, 8.494], [7.614, 1.805, 2.119], [9.177, 4.309, 8.317], [6.52, 4.226, 6.598], [2.949, 8.04, 5.783], [10.478, 2.81, 2.451], [3.342, 7.636, 2.668], [8.575, 7.763, 1.781], [2.403, 1.878, 1.84], [3.309, 6.395, 10.487], [0.438, 6.3, 6.664], [6.662, 3.553, 9.502], [0.891, 7.834, 1.056], [7.031, 1.736, 4.978], [9.455, 9.578, 10.015], [1.505, 8.216, 8.71], [4.582, 2.319, 7.434], [1.459, 3.222, 7.691], [5.995, 8.462, 0.816], [10.616, 5.849, 3.267], [1.351, 0.7, 9.639], [0.867, 4.298, 10.318], [7.926, 9.646, 4.022], [7.684, 4.801, 3.652], [2.518, 4.758, 2.22], [5.125, 0.947, 10.503], [7.883, 6.975, 6.491], [0.221, 8.622, 4.3], [5.838, 9.357, 6.121], [8.123, 1.409, 7.527], [8.597, 4.787, 0.799], [4.391, 5.394, 4.676], [2.393, 10.655, 3.692], [6.991, 9.433, 9.002], [5.484, 5.385, 1.473], [5.106, 0.03, 3.051]], "Zn": [[8.571, 10.333, 8.376], [6.904, 8.663, 2.515], [1.327, 3.447, 1.345], [3.981, 9.443, 6.874], [9.847, 5.154, 9.979], [7.942, 5.125, 5.579], [6.763, 4.965, 0.153], [1.781, 6.498, 2.041], [1.848, 9.528, 5.09], [4.121, 7.372, 4.439], [3.1, 4.184, 3.866], [1.131, 10.059, 8.154], [3.475, 9.596, 2.416], [6.186, 10.636, 4.67], [7.19, 8.157, 5.149], [5.898, 5.548, 3.363], [8.949, 2.001, 5.831], [10.433, 0.343, 0.196], [6.406, 2.135, 6.797], [2.531, 8.22, 10.392], [9.714, 9.834, 5.317], [0.039, 8.08, 10.01], [8.308, 2.632, 9.026], [3.005, 0.998, 0.163], [0.872, 1.029, 2.971], [4.585, 6.609, 9.055], [9.616, 7.454, 7.435], [8.818, 5.929, 2.353], [5.031, 2.5, 9.356], [7.356, 5.053, 8.186], [6.766, 2.985, 3.498], [8.929, 2.875, 1.198], [0.261, 6.815, 4.865], [10.174, 4.009, 3.822], [4.604, 7.115, 1.241], [5.811, 1.224, 1.596]]}}, "structure_relaxed_by_dft": {"cubic_cell_side_angstrom": 10.645, "positions_angstrom": {"In": [[4.38, 4.23, 6.448], [7.832, 8.084, 10.392]], "Mg": [[0.018, 4.364, 7.04], [2.18, 7.018, 7.277], [5.203, 9.68, 10.038], [10.306, 8.643, 2.348], [3.668, 1.512, 3.457], [2.575, 4.727, 9.434], [6.349, 8.181, 7.706], [0.71, 2.523, 9.308], [2.632, 1.893, 6.768], [8.767, 0.626, 3.144], [4.123, 3.952, 1.286]], "O": [[2.38, 10.59, 6.744], [3.506, 3.258, 10.238], [10.212, 10.551, 2.045], [3.432, 9.69, 0.475], [6.52, 6.49, 9.207], [5.995, 7.475, 3.794], [9.296, 6.907, 9.323], [3.21, 2.777, 5.086], [4.959, 2.875, 2.704], [3.424, 5.535, 7.791], [9.502, 3.881, 5.558], [9.652, 2.037, 10.226], [10.031, 0.956, 4.651], [9.904, 9.405, 7.173], [4.497, 8.48, 8.5], [7.609, 1.803, 2.116], [9.157, 4.314, 8.295], [6.494, 4.231, 6.606], [2.925, 8.013, 5.79], [10.467, 2.795, 2.451], [3.333, 7.622, 2.671], [8.564, 7.776, 1.786], [2.4, 1.861, 1.835], [3.31, 6.387, 10.481], [0.426, 6.278, 6.663], [6.672, 3.547, 9.513], [0.905, 7.838, 1.055], [7.016, 1.752, 4.98], [9.448, 9.572, 10.007], [1.496, 8.185, 8.698], [4.565, 2.298, 7.424], [1.414, 3.165, 7.633], [5.993, 8.461, 0.811], [10.612, 5.847, 3.258], [1.368, 0.687, 9.626], [0.87, 4.284, 10.288], [7.909, 9.656, 4.023], [7.665, 4.807, 3.645], [2.522, 4.74, 2.199], [5.131, 0.951, 10.482], [7.856, 6.977, 6.499], [0.208, 8.612, 4.297], [5.815, 9.353, 6.116], [8.117, 1.405, 7.51], [8.596, 4.785, 0.812], [4.391, 5.389, 4.69], [2.406, 10.635, 3.695], [6.987, 9.432, 8.994], [5.479, 5.388, 1.472], [5.108, 0.035, 3.037]], "Zn": [[8.57, 10.342, 8.38], [6.879, 8.687, 2.514], [1.321, 3.429, 1.336], [3.963, 9.42, 6.881], [9.834, 5.142, 9.966], [7.917, 5.114, 5.576], [6.771, 4.982, 0.16], [1.778, 6.476, 2.03], [1.836, 9.509, 5.086], [4.104, 7.368, 4.446], [3.136, 4.16, 3.835], [1.105, 10.038, 8.139], [3.471, 9.578, 2.412], [6.17, 10.638, 4.674], [7.18, 8.154, 5.144], [5.884, 5.569, 3.362], [8.941, 2.005, 5.814], [10.445, 0.335, 0.208], [6.394, 2.128, 6.8], [2.545, 8.227, 10.361], [9.683, 9.823, 5.31], [0.038, 8.069, 10.011], [8.317, 2.632, 9.007], [3.019, 0.999, 0.157], [0.877, 1.031, 2.989], [4.587, 6.593, 9.039], [9.605, 7.44, 7.443], [8.804, 5.945, 2.358], [5.034, 2.508, 9.337], [7.339, 5.054, 8.183], [6.752, 2.993, 3.489], [8.928, 2.871, 1.18], [0.277, 6.808, 4.863], [10.156, 4.009, 3.807], [4.598, 7.119, 1.242], [5.814, 1.232, 1.584]]}}, "run_times": ["r²SCAN response to a field in our DFT code, 4 runs (98 to 102 atoms): 27 to 33 s each on one H100."]}